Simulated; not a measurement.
{"formula": "SnBSe3", "space_group": "P1", "property": "dielectric response", "method": {"name": "r²SCAN perturbation theory for the field, and r²SCAN+rVV10 finite displacements for the vibrations, at 0 K", "program": "dft", "known_error": "In our tests against measurements, in r²SCAN, electronic permittivities of main-group and closed-shell compounds were typically 4% too high (65 crystals), and static ones under 20 were 4% off (85, mostly measured at room temperature)."}, "notes": ["In our tests on crystals that have gaps under 1.5 eV and no Pb or Bi, the electronic permittivity was up to 40% off.", "The indices and the reflectance, at normal incidence, hold well below the gap and above the vibrations, and the polarisability is by Clausius and Mossotti's relation. A single permittivity is a mean over directions, and the single index and the reflectance follow from the mean electronic permittivity. The principal indices are listed lowest first, and the birefringence is their spread.", "Tensors have x along a and y in the plane of a and b, and a Born tensor is that of the atom at its site's listed position, with a row for each direction of the field. An element's sites are numbered in the structure's order.", "The listed frequencies are harmonic, at Γ and transverse, with each degenerate set given once. Stability away from Γ wasn't calculated.", "The static permittivity is for a cell that keeps its shape, so it leaves out any part from a piezoelectric strain.", "The values leave out spin–orbit coupling."], "caution": "Some of these results are doubtful; see the notes after them.", "structure": {"cell": {"a": 6.45, "b": 6.725, "c": 6.816, "alpha": 97.11, "beta": 115.79, "gamma": 105.38}, "sites": [["Sn", "1a", 0, 0, 0], ["Sn", "1a", 0.4693, 0.5742, 0.3275], ["B", "1a", 0.3356, 0.3229, 0.8059], ["B", "1a", 0.8563, 0.3913, 0.7719], ["Se", "1a", 0.0042, 0.6631, 0.6865], ["Se", "1a", 0.4182, 0.654, 0.8976], ["Se", "1a", 0.4679, 0.2164, 0.0933], ["Se", "1a", 0.4722, 0.2446, 0.5972], ["Se", "1a", 0.9563, 0.1648, 0.6336], ["Se", "1a", 0.9803, 0.4548, 0.1128]], "relaxed_in": "r²SCAN+rVV10", "starting_structure": "a calculated one from the Alexandria database"}, "values": {"static_permittivity": 18.4, "electronic_permittivity": 9.37, "ionic_permittivity": 9.03, "refractive_index": 3.06, "principal_refractive_indices": [2.656, 2.833, 3.61], "birefringence": 0.954, "reflectance_below_the_gap": 0.258, "electronic_polarisability_Å3_per_formula_unit": 21.7, "static_permittivity_tensor": [[13.6, -2.1, 3.5], [-2.1, 23.3, 1.2], [3.5, 1.2, 18.3]], "electronic_permittivity_tensor": [[10.8, 0, 2.82], [0, 7.92, -0.4], [2.82, -0.4, 9.34]], "born_charges_e": [{"site": "Sn1", "mean": 2.86, "tensor": [[2.15, -0.18, -0.15], [-0.33, 4.13, 0.75], [-0.16, 0.69, 2.3]]}, {"site": "Sn2", "mean": 2.38, "tensor": [[1.03, 0.27, 0.49], [0.17, 2.13, -0.6], [-0.41, -0.67, 3.99]]}, {"site": "B1", "mean": 1.06, "tensor": [[1.53, -0.3, -1.13], [0.45, 0.86, -0.17], [-0.73, -0.33, 0.78]]}, {"site": "B2", "mean": 1.16, "tensor": [[0.89, -0.24, 0.72], [-0.01, 1.32, -0.52], [0.15, -0.08, 1.28]]}, {"site": "Se1", "mean": 0.21, "tensor": [[1.31, -0.53, 2.22], [0.02, -1.53, -0.56], [2.54, -0.75, 0.85]]}, {"site": "Se2", "mean": -1.67, "tensor": [[-1.55, 0.84, -1.07], [-0.14, -0.68, 0.4], [-1.11, 0.79, -2.79]]}, {"site": "Se3", "mean": -1.46, "tensor": [[-1.36, -0.57, 0.36], [-0.32, -1.62, -0.15], [-0.13, -0.53, -1.4]]}, {"site": "Se4", "mean": -1.52, "tensor": [[-1.63, -0.19, -0.09], [-0.12, -1.14, 0.38], [0.07, 0.8, -1.8]]}, {"site": "Se5", "mean": -1.02, "tensor": [[-0.84, 0.32, 0.03], [-0.17, -1.27, 0.49], [0.36, 0.46, -0.95]]}, {"site": "Se6", "mean": -2.0, "tensor": [[-1.53, 0.57, -1.38], [0.43, -2.19, 0.01], [-0.56, -0.39, -2.26]]}], "infrared_active_frequencies_cm-1": [48, 59, 72, 77, 89, 104, 112, 117, 119, 137, 144, 160, 163, 170, 182, 188, 205, 208, 217, 228, 241, 534, 544, 558, 585, 618, 645], "permittivity_that_each_adds": [3.72, 0.6, 0.89, 1.33, 0.03, 0.12, 0.79, 0.21, 0.06, 0.05, 0.07, 0.02, 0.05, 0.14, 0.11, 0.06, 0.4, 0.1, 0.01, 0.04, 0.01, 0.04, 0.07, 0.05, 0.01, 0.03, 0.03], "other_optical_frequencies_cm-1": [], "highest_polar_longitudinal_frequency_cm-1": 649}, "ground_state": {"method": "r²SCAN+rVV10", "program": "dft", "energy_above_hull_meV_per_atom": 121, "magnetic_order": "none"}, "notes_on_the_results": {"notes": ["The least direct gap is only 1.28 eV in r²SCAN+rVV10, whose gaps are usually too narrow, so the electronic permittivity and the figures that grow with it may be too large. In our tests r²SCAN's ε∞ was 7% above measurement in GaAs, but 29% in Cu₂O, whose band edge has d states.", "Of the 9.03 that the ions add to the mean permittivity, 3.72 comes from the vibration at 48 cm⁻¹ (kinetic energy 73% Sn and 26% Se), 1.33 from that at 77 cm⁻¹ (66% Sn and 32% Se) and 0.89 from that at 72 cm⁻¹ (56% Se and 42% Sn). The polar vibrations' mean frequency, weighted by what each adds and taken over inverse squares, is 62 cm⁻¹.", "The lowest optical vibration's kinetic energy is 73% Sn and 26% Se, and the highest one's 94% B.", "The remaining notes are on the crystal's structure and ground state.", "At its size, the gap in r²SCAN+rVV10 is typically 20 to 40% too narrow, by our tests, and can be under half the real one."]}, "run_times": {"this_property": ["r²SCAN+rVV10 finite-difference Γ-point phonons with their ground state (10 atoms, 100 k-points): 9.6 min on 16 vCPUs (Intel Xeon).", "r²SCAN DFPT permittivity and Born charges with their ground state (10 atoms, 100 k-points, further k-points of its own for the field's response): 2.0 min on 16 vCPUs (Intel Xeon).", "Together these used 3.1 vCPU-hours."]}}